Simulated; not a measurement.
{"formula": "La2Cu2O2TeS", "space_group": "P4mm", "property": "band gap under pressure", "method": {"name": "r²SCAN, from cells of slightly less and more volume with the shape and atoms relaxed, at 0 K", "program": "dft", "known_error": "In our tests of r²SCAN on nine mostly stiff crystals without moments, the gap's dE/d ln V was on average 1.0 eV from the measured one and its dE/dP 7 meV per GPa, though a soft crystal's error per GPa can be many times that."}, "notes": ["The slopes leave out spin–orbit coupling, which can change them.", "The remaining notes are on the crystal's structure and ground state.", "r²SCAN puts Cu's and Ag's filled d levels too high, so such a compound's gap is typically 0.6 to 1.1 eV too narrow, and can close.", "With spin–orbit coupling a gap in r²SCAN is usually too narrow, so it needn't be nearer the real one than the gap without."], "caution": "Some of these results are doubtful; see the notes after them.", "structure": {"cell": {"a": 4.075, "c": 9.011}, "sites": [["La", "1a", 0, 0, 0], ["La", "1b", 0.5, 0.5, 0.2725], ["Cu", "2c", 0.5, 0, 0.6798], ["O", "2c", 0.5, 0, 0.1371], ["Te", "1a", 0, 0, 0.488], ["S", "1b", 0.5, 0.5, 0.8194]], "relaxed_in": "r²SCAN", "starting_structure": "a calculated one from the Open Quantum Materials Database"}, "values": {"gap_slope_with_pressure_meV_per_GPa": -9.7, "gap_slope_with_log_volume_eV": 0.77, "least_direct_gap_slope_with_log_volume_eV": 0.77, "hydrostatic_bulk_modulus_GPa": 79.0}, "ground_state": {"method": "r²SCAN", "program": "dft", "energy_above_hull_meV_per_atom": 25, "band_gap_eV": 1.6, "band_gap_with_spin_orbit_eV": 1.47, "magnetic_order": "none"}, "notes_on_the_results": {"notes": ["With 2% less and more volume (steps of 0.02 in ln V), and the shape and atoms relaxed, the pressure changes by +1.65 and −1.51 GPa, which is a bulk modulus of 79.0 GPa. Each 1% of volume changes a by 0.24% and c by 0.51%.", "The r²SCAN gap changes by −18 meV when squeezed and by +12 meV when stretched, so dE/d ln V is 0.77 eV and dE/dP is −9.7 meV per GPa.", "The gap stays direct, so the least direct gap has nearly the same slope.", "A slope of under 1 eV in the volume is within the method's error, so even its sign is unsure."]}, "run_times": {"this_property": ["r²SCAN relaxation in a fixed cell, 5 runs (8 atoms, 256 k-points, 4 steps): 37 to 49 s each on 4 vCPUs (AMD EPYC), summing to 3.6 min.", "r²SCAN single point with band energies, 3 runs (8 atoms, 64 k-points, bands at 24 k-points): 9 to 12 s each on 4 vCPUs (AMD EPYC), summing to 33 s.", "Together these used 17 vCPU-minutes."]}}